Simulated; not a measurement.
{"series": "Cd on La's site in different crystals", "what_changes": "the host, in order of its band gap", "about": "These values are gathered from the members' own records, and the series may have further members that aren't given here. A pair of members is compared in the methods that have both. The methods disagree on it if two put it in opposite orders, each by more than any stated margin, and it's otherwise too close to tell if one is within that margin. Signs are counted likewise. A percentage is null where the mean size is within the margin. Agreement between methods doesn't show that they're right.", "quantities": [{"quantity": "the donor level, at which it stops being positive, in eV below the conduction-band bottom", "methods_and_checks": ["Each member is one guest atom in a supercell at one k-point, corrected for the cell's size, and usually by a larger cell in r²SCAN, which in narrow gaps has four. With VASP its structures were searched for in PBEsol and relaxed in r²SCAN, with rVV10 where that is named. The hybrids HSE06 and DD-RSH-CAM, in our DFT code, start mainly from those and from each other's, and r²SCAN's levels are set against HSE06's band edges, so the three aren't independent. Spin–orbit coupling is left out. Where an element has several sites, members may be on different ones. A value that isn't settled is left out, and the members' own records have further doubts. On 104 measured levels r²SCAN was 14% of the gap off on average, which passed our mark. It missed on 3d metals on a site and in Ge. On 105 measured levels HSE06 was 13% of the gap off on average, which passed our mark. It missed on 3d metals on a site, on interstitials and in Ge. On 98 measured levels DD-RSH-CAM was 16% of the gap off on average, which passed our mark. It missed on 3d metals on a site, on interstitials, in Ge, on single acceptors, on interstitial hydrogen and on 3d metals. The tests of the method as it's run here weren't blind: the calculation, and our rules for which values count, were refined after results on those cases had been seen, though nothing was fitted to them. In earlier blind tests against measurement, all three passed our mark on hydrogen and missed it on single donors, and r²SCAN passed it on 3d metals and missed it on single acceptors. A level in the gap is never negative, so the tally of signs says nothing here."], "members": [{"member": "La2O3 (Ia-3)", "note": "It is (+1/−1) in HSE06 and DD-RSH-CAM. It isn't settled in r²SCAN.", "HSE06": 3.97, "DD-RSH-CAM": 4.23}, {"member": "La2O3 (P-3m1)", "note": "It is (+1/−1) in each method.", "r²SCAN": 4.14, "HSE06": 3.97, "DD-RSH-CAM": 4.19}, {"member": "LaAlO3 (R-3c)", "note": "It is (+1/−1) in HSE06 and DD-RSH-CAM. It isn't settled in r²SCAN.", "HSE06": 4.91, "DD-RSH-CAM": 5.06}], "agreement": {"margin": 0.05, "all methods": {"on_each_member's_sign": {"agree": 3, "disagree": 0}, "on_each_pair's_order": {"agree": 2, "disagree": 0, "too_close_to_tell": 1}}, "DD-RSH-CAM against HSE06": {"on_each_member's_sign": {"agree": 3, "disagree": 0}, "on_each_pair's_order": {"agree": 2, "disagree": 0, "too_close_to_tell": 1}, "mean_difference": 0.21, "mean_absolute_difference_as_percent_of_the_mean_size": 4.9, "mean_absolute_difference_in_changes_between_members_as_percent_of_their_mean_size": 11.7}}}, {"quantity": "the acceptor level, at which it turns negative, in eV above the valence-band top", "methods_and_checks": ["Each member is one guest atom in a supercell at one k-point, corrected for the cell's size, and usually by a larger cell in r²SCAN, which in narrow gaps has four. With VASP its structures were searched for in PBEsol and relaxed in r²SCAN, with rVV10 where that is named. The hybrids HSE06 and DD-RSH-CAM, in our DFT code, start mainly from those and from each other's, and r²SCAN's levels are set against HSE06's band edges, so the three aren't independent. Spin–orbit coupling is left out. Where an element has several sites, members may be on different ones. A value that isn't settled is left out, and the members' own records have further doubts. On 104 measured levels r²SCAN was 14% of the gap off on average, which passed our mark. It missed on 3d metals on a site and in Ge. On 105 measured levels HSE06 was 13% of the gap off on average, which passed our mark. It missed on 3d metals on a site, on interstitials and in Ge. On 98 measured levels DD-RSH-CAM was 16% of the gap off on average, which passed our mark. It missed on 3d metals on a site, on interstitials, in Ge, on single acceptors, on interstitial hydrogen and on 3d metals. The tests of the method as it's run here weren't blind: the calculation, and our rules for which values count, were refined after results on those cases had been seen, though nothing was fitted to them. In earlier blind tests against measurement, all three passed our mark on hydrogen and missed it on single donors, and r²SCAN passed it on 3d metals and missed it on single acceptors. A level in the gap is never negative, so the tally of signs says nothing here."], "members": [{"member": "La2O3 (Ia-3)", "note": "It is (+1/−1) in HSE06 and DD-RSH-CAM. It rests on a trapped carrier's orbital in r²SCAN.", "r²SCAN": 0.93, "HSE06": 0.98, "DD-RSH-CAM": 1.98}, {"member": "La2O3 (P-3m1)", "note": "It is (+1/−1) in each method.", "r²SCAN": 1.14, "HSE06": 1.27, "DD-RSH-CAM": 2.05}, {"member": "LaAlO3 (R-3c)", "note": "It is (+1/−1) in HSE06 and DD-RSH-CAM. It rests on a trapped carrier's orbital in r²SCAN.", "r²SCAN": 0.63, "HSE06": 0.57, "DD-RSH-CAM": 1.36}], "agreement": {"margin": 0.05, "all methods": {"on_each_member's_sign": {"agree": 3, "disagree": 0}, "on_each_pair's_order": {"agree": 3, "disagree": 0}}, "HSE06 against r²SCAN": {"on_each_member's_sign": {"agree": 3, "disagree": 0}, "on_each_pair's_order": {"agree": 3, "disagree": 0}, "mean_difference": 0.04, "mean_absolute_difference_as_percent_of_the_mean_size": 8.9, "mean_absolute_difference_in_changes_between_members_as_percent_of_their_mean_size": 37.3}, "DD-RSH-CAM against r²SCAN": {"on_each_member's_sign": {"agree": 3, "disagree": 0}, "on_each_pair's_order": {"agree": 3, "disagree": 0}, "mean_difference": 0.897, "mean_absolute_difference_as_percent_of_the_mean_size": 99.6, "mean_absolute_difference_in_changes_between_members_as_percent_of_their_mean_size": 62.7}}}, {"quantity": "formation energy from the elements at 0 K, with the Fermi level in mid-gap, in eV", "methods_and_checks": ["The guest comes from its element at 0 K, and any atom that it replaces returns to its own, so no compound limits their chemical potentials. The Fermi level is in the middle of HSE06's gap, and each method has its own lowest charge there. The elements have r²SCAN's structures and magnetic orders in each method, but for weak moments and moves worth under 0.05 eV, and any change that r²SCAN found in a larger supercell is added in each. Unless it's noted otherwise, the r²SCAN and rev-vdW-DF2 values are VASP's, shifted by our DFT code's difference from it on single points in r²SCAN. The HSE06 value comes from the same code and supercells as its levels, with no dispersion forces. The rev-vdW-DF2 value comes from single points in VASP on r²SCAN's structures and spins, at each charge within 0.5 eV of the lowest in r²SCAN. HSE06's and rev-vdW-DF2's formation energies haven't been checked against measurements."], "members": [{"member": "La2O3 (Ia-3)", "note": "HSE06's value rests on elemental La, and a hybrid is poorly suited to a metal with partly filled d bands.", "r²SCAN": 6.73, "HSE06": 6.86, "rev-vdW-DF2": 6.48}, {"member": "La2O3 (P-3m1)", "note": "HSE06's value rests on elemental La, and a hybrid is poorly suited to a metal with partly filled d bands.", "r²SCAN": 6.26, "HSE06": 6.35, "rev-vdW-DF2": 6.02}, {"member": "LaAlO3 (R-3c)", "note": "HSE06's value rests on elemental La, and a hybrid is poorly suited to a metal with partly filled d bands.", "r²SCAN": 6.75, "HSE06": 6.77, "rev-vdW-DF2": 6.56}], "agreement": {"margin": 0.1, "all methods": {"on_each_member's_sign": {"agree": 3, "disagree": 0}, "on_each_pair's_order": {"agree": 2, "disagree": 0, "too_close_to_tell": 1}}, "HSE06 against r²SCAN": {"on_each_member's_sign": {"agree": 3, "disagree": 0}, "on_each_pair's_order": {"agree": 2, "disagree": 0, "too_close_to_tell": 1}, "mean_difference": 0.08, "mean_absolute_difference_as_percent_of_the_mean_size": 1.2, "mean_absolute_difference_in_changes_between_members_as_percent_of_their_mean_size": 22.4}, "rev-vdW-DF2 against r²SCAN": {"on_each_member's_sign": {"agree": 3, "disagree": 0}, "on_each_pair's_order": {"agree": 2, "disagree": 0, "too_close_to_tell": 1}, "mean_difference": -0.227, "mean_absolute_difference_as_percent_of_the_mean_size": 3.4, "mean_absolute_difference_in_changes_between_members_as_percent_of_their_mean_size": 12.2}}}]}